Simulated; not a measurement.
{"material": "amorphous Mo₆₆Ta₂₁Au₁₃", "family": "amorphous metals", "design": {"base": "Mo", "second": "Ta", "second_percent": 21, "third": "Au", "third_percent": 13, "fourth": null, "fourth_percent": 0}, "nominal_atomic_percent": {"Au": 13.0, "Mo": 66.0, "Ta": 21.0}, "method": "One cell of this glass, which learned potentials quenched from the melt and DFT then relaxed. One cell's values scatter about the glass's. So fast a quench leaves more disorder than a real glass has, and the composition may really crystallise or unmix. VASP then calculated the cells in r²SCAN at one k-point, without spin. A cell counts as relaxed if no force is over 0.15 eV/Å. For the moduli, our DFT code relaxed the atoms of this cell further, to a tolerance of 0.01 eV/Å, in r²SCAN at one k-point, at VASP's volume and with spin treated as in VASP. No atom moved by more than 0.02 Å. Our DFT code then relaxed the atoms again under each of six strains, at ±1%. A cell gives no moduli if an atom then moves by over 0.15 Å. One k-point is coarse for a metal, so a finer mesh could move the moduli either way. The moduli are Voigt's averages, an upper bound. Neighbours are counted within the mean of their solid-angle shells, and their means are over the atoms. The mean bond length averages each kind of bond's median. The formation energy is from the elements' crystals and molecules, whose runs had their own cutoff and k-meshes, with no correction.", "check_against_measurements": {"summary": "Against measurements on amorphous metals, this method's mean error, and its root-mean-square error in a change, were: density 3% high and 9% (31 cases); Young's modulus 9% low and 17% (58 cases, and 2 with no value). Over amorphous materials of all sorts, they were 1% high and 2% for 50 bond lengths, and 1% high and 13% for 53 coordination numbers. No formation energy or thermal conductivity was compared. Magnetisations were compared almost only for alloys rich in Fe, Co and Ni. The spins start parallel, so a dilute alloy can keep a moment here and really be no ferromagnet, as Co₄₅Y₅₅ did, with 0.12 T. Moduli for which DFT relaxed the atoms under strain, as here, weren't compared with measurements. In those that were, a learned potential proposed how the atoms shift, which relaxes them less fully, and so gives stiffer values. So this record's method is probably further below measured moduli, on average, than that comparison shows.", "properties": {"density": {"bar": "missed, with an error in a change of 9%, against a bar of 5.5% and 80% for predicting no change", "least_change_taken_as_resolved": "10%"}, "Young's modulus": {"bar": "unchecked", "least_change_taken_as_resolved": "22%"}}}, "atoms_in_the_cell": {"Au": 13, "Mo": 66, "Ta": 21}, "density_g_per_cm3": 12.517, "youngs_modulus_gpa": 121.238, "mean_coordination": 12.74, "mean_bond_length_angstrom": 2.908, "formation_energy_ev_per_atom": 0.254, "bulk_modulus_gpa": 212.991, "shear_modulus_gpa": 43.141, "failures": [], "structure_from_the_learned_potential": {"cubic_cell_side_angstrom": 11.898, "positions_angstrom": {"Au": [[11.691, 5.756, 2.295], [4.001, 8.34, 9.329], [1.38, 2.448, 0.471], [8.085, 4.474, 5.719], [11.444, 3.153, 3.244], [8.614, 2.705, 2.572], [4.072, 9.88, 7.005], [3.472, 0.334, 1.338], [2.577, 11.467, 5.118], [0.737, 0.283, 2.401], [1.387, 9.609, 1.999], [6.403, 5.273, 3.451], [10.62, 1.372, 0.709]], "Mo": [[1.837, 6.524, 9.085], [0.426, 3.263, 6.049], [1.46, 10.057, 9.408], [10.136, 4.094, 7.604], [5.938, 6.023, 10.613], [6.25, 1.452, 1.827], [6.562, 4.051, 0.699], [0.838, 11.238, 11.66], [2.973, 4.696, 6.737], [3.822, 6.57, 4.076], [4.329, 5.439, 8.742], [11.237, 3.239, 10.508], [8.373, 7.557, 9.991], [6.673, 8.0, 2.846], [10.301, 7.131, 0.143], [6.336, 2.677, 4.462], [9.662, 2.339, 5.224], [4.152, 8.743, 2.011], [4.339, 11.216, 9.417], [11.611, 10.075, 4.231], [10.881, 1.581, 7.548], [0.403, 6.085, 6.984], [8.176, 7.131, 5.152], [9.893, 7.832, 2.78], [8.244, 9.301, 0.649], [2.806, 2.243, 6.05], [0.868, 5.211, 11.598], [0.776, 7.561, 4.4], [2.973, 8.95, 4.343], [5.927, 8.232, 5.449], [6.877, 10.754, 6.889], [10.166, 0.43, 3.429], [8.667, 4.902, 10.453], [3.875, 2.302, 8.692], [8.813, 9.134, 7.474], [10.577, 8.353, 5.777], [1.3, 9.039, 6.806], [2.548, 0.917, 10.345], [8.352, 11.832, 1.757], [6.237, 11.432, 11.48], [9.968, 4.279, 0.592], [9.119, 11.691, 8.469], [9.341, 6.514, 7.547], [7.841, 1.811, 6.896], [11.379, 10.602, 7.498], [8.991, 5.473, 2.854], [7.309, 5.102, 8.254], [4.354, 3.062, 1.852], [11.336, 8.043, 8.631], [4.613, 0.953, 3.862], [4.906, 1.793, 11.314], [9.471, 11.514, 5.871], [11.592, 0.572, 9.785], [11.118, 5.719, 9.719], [5.617, 5.794, 6.08], [3.178, 6.855, 11.417], [5.522, 3.311, 6.949], [7.346, 0.357, 4.391], [5.295, 10.46, 4.537], [7.854, 2.091, 11.741], [6.188, 3.502, 9.854], [1.612, 4.983, 4.429], [2.479, 4.631, 1.806], [7.392, 9.981, 9.647], [4.098, 3.93, 4.35], [8.957, 11.817, 11.013]], "Ta": [[3.193, 7.264, 6.633], [1.315, 3.619, 8.744], [1.852, 0.369, 7.782], [4.87, 6.072, 1.402], [10.637, 5.509, 4.961], [2.19, 2.218, 3.421], [6.57, 0.862, 9.119], [7.797, 6.535, 0.778], [8.956, 2.43, 9.382], [8.373, 9.804, 3.917], [2.054, 7.129, 1.928], [0.685, 8.263, 11.32], [10.336, 9.755, 10.277], [0.181, 0.705, 5.226], [3.292, 9.983, 11.614], [10.583, 10.098, 1.415], [6.347, 7.751, 8.067], [3.538, 4.132, 11.076], [5.819, 8.555, 11.622], [4.99, 0.653, 6.584], [5.919, 10.62, 2.04]]}}, "structure_relaxed_by_dft": {"cubic_cell_side_angstrom": 11.897, "positions_angstrom": {"Au": [[11.67, 5.709, 2.293], [4.055, 8.396, 9.316], [1.352, 2.486, 0.513], [8.089, 4.503, 5.707], [11.391, 3.118, 3.18], [8.53, 2.675, 2.622], [3.966, 9.937, 7.012], [3.423, 0.294, 1.396], [2.563, 11.495, 5.092], [0.702, 0.337, 2.367], [1.569, 9.739, 1.973], [6.402, 5.26, 3.416], [10.612, 1.403, 0.666]], "Mo": [[1.885, 6.483, 9.159], [0.431, 3.295, 6.032], [1.508, 10.075, 9.384], [10.138, 4.089, 7.569], [5.945, 6.022, 10.621], [6.216, 1.444, 1.827], [6.523, 4.007, 0.671], [0.76, 11.182, 11.647], [2.973, 4.731, 6.683], [3.786, 6.613, 4.073], [4.334, 5.435, 8.741], [11.177, 3.256, 10.455], [8.389, 7.526, 9.99], [6.657, 7.948, 2.849], [10.334, 7.134, 0.134], [6.311, 2.707, 4.548], [9.675, 2.365, 5.225], [4.225, 8.756, 2.085], [4.304, 11.273, 9.337], [11.607, 10.048, 4.118], [10.938, 1.574, 7.558], [0.449, 6.1, 7.039], [8.149, 7.116, 5.09], [9.912, 7.814, 2.825], [8.277, 9.271, 0.672], [2.847, 2.279, 6.108], [0.851, 5.193, 11.534], [0.746, 7.508, 4.436], [2.882, 8.974, 4.367], [5.972, 8.351, 5.508], [6.858, 10.736, 6.847], [10.161, 0.413, 3.401], [8.659, 4.839, 10.492], [3.85, 2.3, 8.698], [8.694, 9.099, 7.346], [10.578, 8.391, 5.752], [1.23, 9.001, 6.775], [2.478, 0.985, 10.368], [8.369, 11.777, 1.731], [6.266, 11.435, 11.523], [9.958, 4.22, 0.647], [9.123, 11.647, 8.451], [9.358, 6.527, 7.545], [7.878, 1.803, 6.903], [11.376, 10.612, 7.539], [9.008, 5.401, 2.912], [7.343, 5.034, 8.252], [4.288, 3.06, 1.811], [11.367, 8.049, 8.607], [4.633, 0.959, 3.869], [4.833, 1.723, 11.33], [9.522, 11.489, 5.857], [11.638, 0.584, 9.74], [11.088, 5.728, 9.7], [5.599, 5.811, 6.026], [3.208, 6.944, 11.453], [5.537, 3.398, 6.961], [7.352, 0.368, 4.372], [5.249, 10.449, 4.507], [7.838, 2.032, 11.762], [6.165, 3.475, 9.874], [1.574, 4.887, 4.408], [2.442, 4.687, 1.773], [7.373, 9.93, 9.637], [4.076, 3.955, 4.258], [8.976, 11.785, 10.996]], "Ta": [[3.203, 7.297, 6.651], [1.308, 3.633, 8.769], [1.864, 0.383, 7.747], [4.843, 6.07, 1.42], [10.69, 5.526, 5.002], [2.196, 2.211, 3.475], [6.55, 0.805, 9.176], [7.825, 6.491, 0.803], [8.918, 2.394, 9.357], [8.367, 9.818, 3.938], [1.961, 7.2, 1.905], [0.725, 8.31, 11.298], [10.33, 9.696, 10.309], [0.174, 0.729, 5.184], [3.38, 10.025, 11.566], [10.648, 9.972, 1.443], [6.343, 7.624, 8.066], [3.513, 4.157, 11.065], [5.861, 8.532, 11.671], [5.006, 0.682, 6.571], [5.966, 10.621, 2.034]]}}, "run_times": ["tight r²SCAN relaxation in our DFT code, 6 runs (100 atoms): 42 to 96 s each on 16 vCPUs (AMD EPYC).", "r²SCAN relaxations in our DFT code at a strain of each sign, 19 runs (100 atoms): 90 to 167 s each on 16 vCPUs (AMD EPYC)."]}